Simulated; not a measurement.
{"formula": "TiH2Se2", "space_group": "C2/m", "property": "optical response and colour of a metal", "method": {"name": "r²SCAN+rVV10", "program": "dft", "known_error": "In our tests on 21 metals, its reflectance near 633 nm missed the measured one by 4 percentage points in the median, but by 19 to 28 in copper, TiN and AuAl₂, and in an earlier test by 38 in VN."}, "notes": ["The spectrum is that of independent particles, without local fields or spin–orbit coupling. The free electrons' damping isn't calculated, but taken as 0.1 eV. The transitions between bands are smeared by 0.1 eV, and their lifetimes, which would smooth peaks and dips, are left out.", "A reflectance is a flat surface's at normal incidence, and the colour is that of its mirror reflection in daylight. They and ε are means over polarisations. The film is free-standing and has that mean ε, and the sunlight is AM1.5G. The sphere is far smaller than the wavelength, and a value for a range is a mean over photon energy. The dip is the lowest clear local minimum from 390 to 750 nm, and its place is only rough.", "Local fields would change ε most for light polarised perpendicular to its layers."], "structure": {"cell": {"a": 6.127, "b": 3.538, "c": 8.828, "beta": 90.8}, "sites": [["Ti", "2a", 0, 0, 0], ["H", "4i", 0.0453, 0, 0.5286], ["Se", "4i", 0.33, 0, 0.8273]], "relaxed_in": "r²SCAN+rVV10", "starting_structure": "a calculated one from the Alexandria database"}, "values": {"unscreened_plasma_energy_of_free_electrons_eV": null, "polarisation_of_plasmon_and_onset": "none, as they are those of the mean ε", "lowest_plasmon_eV": null, "interband_onset_eV": 0.45, "reflectance_percent": {"450 nm": 23, "550 nm": 22, "633 nm": 39, "650 nm": 42}, "permittivity_at_633_nm": {"ε1": 0.28, "ε2": 4.3}, "dip_in_reflectance": {"wavelength_nm": 500, "reflectance_percent": 16}, "interband_ε2": {"0.5 eV": 2.2, "0.75 eV": 8.0, "1 eV": 7.5, "1.25 eV": 8.2, "1.5 eV": 23, "2 eV": 3.9, "3 eV": 3.3, "5 eV": 6.2}, "colour_CIELAB": {"L*": 57, "a*": 18, "b*": 7, "C*": 20}, "sunlight_absorbed_by_an_opaque_piece_percent": 66, "daylight_through_a_10_nm_film_percent": 70, "width_of_hyperbolic_range_eV": 0.03, "absorption_of_a_small_sphere_in_water_um2_per_um3": {"400 to 700 nm": 17, "700 to 1350 nm": 3.9}, "mean_interband_ε2_from_800_to_2500_nm": 9.9}, "ground_state": {"method": "r²SCAN+rVV10", "program": "dft", "energy_above_hull_meV_per_atom": 23, "magnetic_order": "none"}, "notes_on_the_results": {"notes": ["In this method it is a semimetal, whose few free carriers depend on how the Fermi level is smeared. Their plasma energy comes out about 1.4 eV (1.7 along b, 1.7 along a and 0.1 along c), which is too rough to count as a value, and the plasmon gets none either.", "Up to 8 eV, the mean ε₂ of the transitions between bands has local peaks of 24 at 1.5 eV, 11 at 3.8 eV, 3.5 at 6.5 eV and 3.6 at 7.8 eV. It first reaches 1 at 0.45 eV.", "At 633 nm, by axis, ε is −3.1 + 5.5i along b, −3.1 + 5.5i along a and 7.0 + 1.8i along c. Depending on the polarisation, the reflectance runs from 21 to 49%, a contrast of 27 points by the unrounded values.", "Between 0.5 and 5 eV, a small sphere of it in water absorbs with its most prominent peak at 2.03 eV, where its cross-section for each volume is 29 μm² per μm³ and ε is −1.9 + 4.6i for the polarisation that absorbs most. By 5 eV that cross-section has risen further, to 75. The sphere's plasmon needs ε₁ near −3.5 and a small ε₂.", "From 5.24 eV to 6.93 eV, ε₁ is negative for one polarisation and positive for another, and that is the widest of several such stretches. But to count as hyperbolic it has to be larger in size than ε₂ in both, and no such range is 0.05 eV wide. Within that stretch it comes nearest at 5.67 eV, where ε is −1.7 + 3.5i along b and 2.4 + 4.8i along c."]}, "run_times": {"this_property": ["r²SCAN+rVV10 single point with independent-particle optics (5 atoms, 576 k-points, 58 bands, k·p interpolation between the k-points): 57 s on 4 vCPUs (Intel Xeon)."]}}